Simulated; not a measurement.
{"step": "Al(CH3)2* + RhF6* → Al(CH3)2F* + RhF5*", "face": "RhAl(110)", "about": "Part of a network of reactions for the thermal atomic layer deposition of RhAl on itself. The slab was cut from the crystal at rev-vdW-DF2's lattice (a = 2.990 Å), and is 6.4 Å thick, with its lowest 50% of atoms held and Al and Rh outermost. In rev-vdW-DF2 it had the lowest surface energy of 8 endings of 5 low-index faces that aren't polar, each in its smallest cell, at chemical potentials midway between those of the film's equilibria with its two neighbouring solids. In rev-vdW-DF2's tests of this slab with Cl, CO and an adatom, a finer k-mesh than the energies' moved an energy of adsorption by up to 0.04 eV (2.3%), a wider cell (where the site was the same) by 0.009 eV (0.5%), and more held layers by 0.06 eV (3.7%), where the percentages are of those energies' mean size.", "method": "Plane-wave PAW DFT in our DFT code. rev-vdW-DF2 made the structures and vibrations, from starts that learned potentials proposed, and r²SCAN+rVV10, optB88-vdW and RPBE are single points on those structures. optB88-vdW is close kin to rev-vdW-DF2, so their agreement shows little, and RPBE has no dispersion, so it binds large fragments too weakly. A star marks what is adsorbed. Each fragment is alone in its cell on a clean face, where a film that grows is crowded and rough. Energies are electronic, with no zero-point energy unless they say so. The slab is Al56Rh56, with its lowest 56 atoms held, in a cell of 1.77 nm² by 25 Å, with a dipole correction. Its k-mesh is 2×2 shifted for structures and 2×2 shifted for energies, which are extrapolated from a Gaussian smearing of 0.2 eV. Each energy had a search for lower electronic states. rev-vdW-DF2's also tested for a magnet, and the other methods have spin only where it found one. Wavenumbers are with the slab held still, so by the reduced mass the stretch of a bond to one of its atoms is too low, by up to about half where that atom is much the lighter. Reactants and products are each at their lowest found, and apart, from runs that aren't among those timed here. For a metal complex that any cycle doses, a whole silane, H2, O2, O3 and N2O, that is only among the forms in which it lands from the gas. Atoms count as bonded within 1.22 times the sum of their covalent radii plus 0.1 Å, and hollows of different stacking aren't told apart.", "search": "The learned potential PET-MAD began 36 scans and 80 guesses with the bonds half made, and refined the lowest, which it also tried at 24 other places. Another learned potential climbed from 32 copies of the lowest tops. DFT tried 1 of the lowest paths, and a lower one may exist. Moves between sites and conformers are taken to be faster than the step. One calculator jumped between all these structures, which is the likely cause of any warning on its trajectory's energy.", "known_errors": ["Against 15 barriers of small molecules on Ru, Rh, Ir and NiAl, derived from measurements (three are those of functionals that match molecular beams, one of them RPBE), the mean absolute error was 0.41 eV (46% of the mean size) in rev-vdW-DF2, 0.50 (55%) in r²SCAN+rVV10, 0.35 (39%) in optB88-vdW and 0.16 (18%) in RPBE. On average rev-vdW-DF2 put the 7 from the gas 0.56 eV (77%) too low, the 5 splittings on the surface 0.29 eV (31%) too low and the 3 recombinations 0.28 eV (22%) too high. In rev-vdW-DF2, 29 differences between them of over 0.2 eV (0.87 on average) were 58% off, and 86% had the right sign. So rev-vdW-DF2 missed our pass mark (0.2 eV and 25%, with differences under 50% off and 85% right in sign). RPBE met it. Trends between faces are barely tested. No measured case had a halogen, a precursor or a large ligand, or was on Mo or a silicide.", "In all 26 whole reactions that were checked against tabulated enthalpies (of metal halides, carbonyls and RuO₄), all four methods put the way from the gaseous precursor to the film too far uphill, by a mean 1.6 to 1.9 eV a molecule (47% to 57% of the mean size). Their spread doesn't show this error, and how it's shared among the steps is unknown.", "A random 162 steps were searched again on PET-MAD alone, about three times as hard and from another seed. In rev-vdW-DF2 its top was over 0.1 eV lower (about 14% of a typical barrier) in 24, and that much higher in 11. Only 10 of the lower ones were converged saddles that lead to the products, and those were at most 0.5 eV lower.", "As a test of the program alone, VASP made r²SCAN+rVV10 single points on the same structures for 1099 steps of smaller fragments without spin. Its barriers differed from our DFT code's by a mean 0.004 eV (0.6% of their mean size), and by at most 0.03."], "outcome": "On the lowest proposed path DFT couldn't converge this step's saddle, so the barrier is only an estimate, which may be too high or too low. The top is no stationary point: DFT relaxed it with its reacting coordinates held where PET-MAD's path was highest, and with springs on any other bond within the adsorbate that was about to part. ", "reaction_energy_eV": {"rev-vdW-DF2": -4.16, "r²SCAN+rVV10": -4.37, "optB88-vdW": -4.32, "RPBE": -3.98, "range": "0.39 eV, 9% of their mean size (0.21 eV without RPBE)", "signs": "agree"}, "in_rev-vdW-DF2": {"apart": {"Al(CH3)2*": "Al to 2 Al and 2 Rh; C to 1 Rh", "RhF6*": "Rh to 1 Al; F to 1 Al (×3)", "Al(CH3)2F*": "Al to 2 Al and 2 Rh; C to 1 Rh; F to 1 Al", "RhF5*": "Rh to 1 Rh; F to 1 Al (×4)"}, "at_the_top": {"bonds_to_the_slab_Å": {"Al1–Rh(s)": [2.64, 2.67], "Al1–Al(s)": [2.89, 3.03], "Rh10–Rh(s)": [2.8], "F11–Al(s)": [1.78], "F12–Al(s)": [1.75], "F14–Al(s)": [1.78], "F16–Al(s)": [1.78]}, "own_bonds_Å": {"Al1–C2": 1.99, "Al1–C6": 1.98, "Rh10–F11": 2.27, "Rh10–F12": 2.27, "Rh10–F13": 1.89, "Rh10–F14": 2.27, "Rh10–F15": 1.89, "Rh10–F16": 2.15}, "bader_charge_e": -2.27, "bader_charges_e": {"Al1": 2.02, "C2": -0.74, "C6": -0.72, "Rh10": 1.4, "F11": -0.82, "F12": -0.83, "F13": -0.5, "F14": -0.82, "F15": -0.5, "F16": -0.8}, "work_function_eV": {"clean": 5.02, "with_it": 5.99}, "d_band_centre_of_the_bonded_atoms_when_clean_eV": -1.62, "moment_of_the_cell_μB": 0.48, "largest_move_of_a_slab_atom_Å": 0.39, "wavenumbers_cm-1": "57i 47 55 57 58 71 77 81 99 102 115 131 140 146 146 148 162 174 194 197 216 221 257 262 388 419 464 514 545 549 561 563 587 597 640 687 1166 1178 1362 1367 1381 1387 2882 2906 2944 2973 2987 2988"}}, "notes": ["RhF6* is taken as it lands from the gas, with no full bond from its Rh to the slab. A form with one may be much lower, and may be the one in which it lands on another face.", "Whatever has over nine atoms other than H is in a wider cell than the rest. Each energy is taken against its own cell's clean slab.", "In rev-vdW-DF2, r²SCAN+rVV10, optB88-vdW, RPBE the top lies below the reactants or the products, so the barrier is only the rise to the higher of those."], "run_times": ["a search for a fragment's poses with the learned potential PET-MAD (121 atoms): 478 s on 16 vCPUs (AMD EPYC).", "a search for a step's saddles with the learned potential PET-MAD (128 atoms): 3,494 s on 16 vCPUs (AMD EPYC).", "rev-vdW-DF2 search for a saddle and its ends in our DFT code, with the learned potential PET-MAD choosing the steps, 2 runs (128 atoms): 1,227 to 24,288 s each on 16 vCPUs (Intel Xeon).", "rev-vdW-DF2 relaxation of a slab in our DFT code (112 atoms): 67 s on 16 vCPUs (AMD EPYC).", "rev-vdW-DF2 single point on a slab in our DFT code, with a search for lower electronic states, 3 runs (112 to 128 atoms): 44 to 738 s each on 16 vCPUs (AMD EPYC, Intel Xeon).", "r²SCAN+rVV10 single point on a slab in our DFT code, with a search for lower electronic states, 2 runs (112 to 128 atoms): 207 to 515 s each on 16 vCPUs (AMD EPYC).", "optB88-vdW single point on a slab in our DFT code, with a search for lower electronic states, 2 runs (112 to 128 atoms): 58 to 1,219 s each on 16 vCPUs (AMD EPYC, Intel Xeon).", "RPBE single point on a slab in our DFT code, with a search for lower electronic states, 2 runs (112 to 128 atoms): 45 to 389 s each on 16 vCPUs (AMD EPYC).", "searches for saddles and their ends with a learned potential, and not DFT (128 atoms): 78 s on one shared H100.", "rev-vdW-DF2 force constants of an adsorbate by finite differences in our DFT code, 3 runs (128 atoms): 1,068 to 2,306 s each on 16 vCPUs (AMD EPYC, Intel Xeon)."]}